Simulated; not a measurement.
{"formula": "Mo3Al", "space_group": "Pm-3n", "property": "lattice thermal conductivity", "of": {"temperature_K": 300}, "method": {"name": "the phonons' Boltzmann equation with three-phonon, four-phonon and isotope scattering but none by electrons, and wave-like tunnelling between branches, on forces from r²SCAN", "program": "The DFT code, phono3py 4.13 and FourPhonon 1.3, with our own scripts for the force constants", "known_error": "In our test on six metals, against the lattice's part in published calculations that have the electrons' scattering, three came within 15% and three were about 2 to 4 times too high, and four carbides and nitrides that we checked for their high values were 4 to 9 times too high."}, "notes": ["The conductivity is a mean over directions, for the perfect lattice as it is at 0 K, whether or not that survives to this temperature.", "The force constants were fitted to the forces in 62 randomly displaced supercells, without the long-range forces of Born charges, which need a gap.", "In r²SCAN the crystal has no gap, or one of under 0.1 eV. Heat that electrons carry, which is most of a good metal's, is left out, and so is their scattering of phonons. In our test, InAs, InSb and black phosphorus, whose calculated gaps are under 0.1 eV, came within 13% of their measured conductivities. Cu, TiC and θ-TaN came within 15% of the lattice's part in published calculations that have that scattering, but W was 4 times as high. Al was about 2 to 3.5 times as high as published even without it.", "The strongest bonds set the cubic forces' share, which says little of a loosely held atom.", "The carriers' medians are weighted by the heat that each mode carries, and that of the free path needn't be the product of the other two. These medians follow whichever modes still carry the heat, so more scattering can raise them.", "Branches are counted from the lowest at each wavevector.", "The phonons' mesh has 1,331 wavevectors, and a listed mode's share of the heat is that of all its equivalent wavevectors together. The modes nearest Γ also stand for the longer waves that the mesh misses, so their shares, and those of the lowest frequencies, depend on the mesh.", "Tunnelling between branches is in the conductivity, and is left out of the shares of the heat and of the medians. Tunnelling isn't calculated again for any figure in grains, with one isotope or without four-phonon scattering.", "The grains' walls are taken to scatter every phonon.", "The heat capacity and the diffusivity too are the vibrations' alone.", "The supercells' electrons are smeared by 0.2 eV, which weakens any anomaly that comes from the Fermi surface.", "Wavevectors q are in the reciprocal axes of the conventional cell."], "caution": "Some of these results are doubtful; see the notes after them.", "structure": {"cell": {"a": 4.946}, "sites": [["Mo", "6c", 0.25, 0, 0.5], ["Al", "2a", 0, 0, 0]], "relaxed_in": "r²SCAN", "starting_structure": "a calculated one from the Materials Project"}, "values": {"conductivity_W_per_m_K": 51, "isotopically_pure_conductivity_W_per_m_K": 69, "conductivity_in_100_nm_grains_W_per_m_K": 21, "lattice_thermal_diffusivity_mm2_per_s": 21, "isochoric_heat_capacity_MJ_per_m3_K": 2.45, "heat_carriers": {"median_free_path_nm": 150, "median_speed_km_per_s": 3.6, "median_lifetime_ps": 44, "percent_of_heat_capacity_that_carries_half_the_heat": 2.6}, "frequency_below_which_heat_is_carried_cm-1": {"50%": 108, "90%": 174}, "percent_of_heat_by_frequency_cm-1": {"0 to 50": 13, "50 to 75": 16, "75 to 100": 17, "100 to 125": 24, "125 to 150": 15, "150 to 175": 5, "175 to 200": 3, "200 to 225": 2, "over 225": 5}, "percent_of_heat_by_branch": {"1": 30, "2": 27, "3": 29, "4": 3, "5": 2, "6": 1, "7 to 24": 9}, "modes_that_carry_the_most_heat": [{"branch": 3, "at": "q = (1/11, 1/11, 0)", "equivalent_wavevectors": 12, "frequency_cm-1": 58, "speed_km_per_s": 6.6, "lifetime_ps": 120, "percent_of_heat": 5.0}, {"branch": 3, "at": "q = (1/11, 0, 0)", "equivalent_wavevectors": 6, "frequency_cm-1": 44, "speed_km_per_s": 7.1, "lifetime_ps": 140, "percent_of_heat": 4.0}, {"branch": 3, "at": "q = (2/11, 1/11, 1/11)", "equivalent_wavevectors": 24, "frequency_cm-1": 99, "speed_km_per_s": 6.1, "lifetime_ps": 50, "percent_of_heat": 2.7}, {"branch": 3, "at": "q = (2/11, 2/11, 1/11)", "equivalent_wavevectors": 24, "frequency_cm-1": 117, "speed_km_per_s": 5.6, "lifetime_ps": 51, "percent_of_heat": 2.3}, {"branch": 3, "at": "q = (2/11, 1/11, 0)", "equivalent_wavevectors": 24, "frequency_cm-1": 93, "speed_km_per_s": 6.3, "lifetime_ps": 38, "percent_of_heat": 2.2}, {"branch": 3, "at": "q = (1/11, 1/11, 1/11)", "equivalent_wavevectors": 8, "frequency_cm-1": 69, "speed_km_per_s": 6.3, "lifetime_ps": 84, "percent_of_heat": 1.9}, {"branch": 2, "at": "q = (2/11, 1/11, 0)", "equivalent_wavevectors": 24, "frequency_cm-1": 55, "speed_km_per_s": 4.3, "lifetime_ps": 68, "percent_of_heat": 1.8}, {"branch": 3, "at": "q = (3/11, 1/11, 0)", "equivalent_wavevectors": 24, "frequency_cm-1": 128, "speed_km_per_s": 5.5, "lifetime_ps": 41, "percent_of_heat": 1.7}], "heat_capacity_weighted_anharmonic_linewidth_percent_of_frequency": 0.33, "cubic_forces_at_classical_thermal_displacements_percent_of_harmonic": 9, "four_phonon_percent_of_heat_carrying_phonons_scattering": 1, "tunnelling_percent_of_conductivity": 1}, "measured": ["Measured: thermal conductivity 32.1 W/(m K)."], "ground_state": {"method": "r²SCAN", "program": "dft", "energy_above_hull_meV_per_atom": 0, "magnetic_order": "none"}, "notes_on_the_results": {"notes": ["Its phonons live so long that scattering by electrons, which is left out, may well dominate. So the conductivity may be several times too high, and fall too fast with temperature.", "The conductivity would be 2% higher without four-phonon scattering, and 1% lower in the relaxation-time approximation.", "Our own correction for the longest sound waves, which phono3py's mesh samples poorly, gives 7% of the conductivity.", "A separate calculation of its harmonic spectrum, by frozen waves, found no imaginary mode at its own wavevectors."]}, "run_times": {"this_property": ["Drawing of randomly displaced supercells: 1 s on 4 vCPUs (AMD EPYC).", "r²SCAN single point, 66 runs: from 8 s (24 atoms, 48 k-points) to 97 s (40 atoms, 80 k-points) on 16 vCPUs, summing to 35 min.", "phono3py and FourPhonon, phonon Boltzmann transport with three-phonon scattering and randomly sampled four-phonon processes, after a fit of force constants to given forces (8 atoms, 1,331 three-phonon q-points): 53 s on 16 vCPUs (AMD EPYC).", "Together these used 9.7 vCPU-hours."]}}